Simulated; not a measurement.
{"formula": "Rb2LiDyBr6", "space_group": "Fm-3m", "property": "electric field gradients and quadrupole couplings", "method": {"name": "r²SCAN+rVV10", "program": "our DFT code", "known_error": "In our tests on 74 crystals, 83 quadrupole couplings of various elements lay typically 10% from the measured ones, and within 25% four times in five, though small ones can be far off."}, "notes": ["The gradients are for atoms at rest. Vzz is the tensor's principal value of largest size. A coupling is the size of eQVzz/h, for the isotope's tabulated quadrupole moment Q (Stone, IAEA, INDC(NDS)-0833, 2021).", "Any hyperfine field from the 4f moments of Dy is left out.", "The remaining notes are on the crystal's structure and ground state.", "Dy is calculated as trivalent, with its 4f electrons held in the core, so their moment and levels are left out. Its PAW file is pslibrary's, regenerated with an added f projector that was set by agreement with VASP.", "The gap in r²SCAN+rVV10 is usually too narrow, but the 4f levels that are left out, above all Pr's and Tb's, can really lie inside a wide gap, and make the real one narrower still."], "structure": {"cell": {"a": 10.848}, "sites": [["Rb", "8c", 0.25, 0.25, 0.25], ["Li", "4a", 0, 0, 0], ["Dy", "4b", 0.5, 0.5, 0.5], ["Br", "24e", 0.246, 0, 0]], "relaxed_in": "r²SCAN+rVV10", "starting_structure": "a calculated one from the Materials Project"}, "values": {"sites": {"Rb": {"Vzz_1e21_V_per_m2": 0.0}, "Li": {"Vzz_1e21_V_per_m2": 0.0}, "Dy": {"Vzz_1e21_V_per_m2": 0.0}, "Br": {"Vzz_1e21_V_per_m2": 8.58, "asymmetry": 0.0, "Vzz_axis": "along ⟨100⟩ (along its bonds to Dy and Li)", "isotope": "79Br", "quadrupole_coupling_size_MHz": 64.0, "highest_NQR_line_MHz": 32.0}}}, "ground_state": {"method": "r²SCAN+rVV10", "program": "our DFT code", "energy_above_hull_meV_per_atom": 11, "magnetic_order_without_4f_moments": "none"}, "notes_on_the_results": {"notes": ["Among the atoms of Br, Vzz lies along 3 different directions.", "By Löwdin's projections, Br's p orbital along the axis of Vzz holds 1.79 electrons, and the two across it 1.89 each on average. These counts move charge from anions to cations, so they compare only between sites with like neighbours, and to about 0.03 electron. In our tests an imbalance of under 0.2 electron followed the gradient poorly."]}, "run_times": {"this_property": ["Our DFT code, r²SCAN+rVV10 single point with electric field gradients (10 atoms, 5×5×5 k-mesh): 15 s on 4 vCPUs (AMD EPYC).", "Our DFT code, r²SCAN+rVV10 single point (10 atoms, 5×5×5 k-mesh): 17 s on 4 vCPUs (AMD EPYC).", "Together these used 2.1 vCPU-minutes."]}}